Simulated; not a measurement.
{"formula": "LiAuS", "space_group": "Fddd", "property": "surface energy and band edges", "of": {"face": "(1 1 1)", "termination": "half a plane of Au, with Li at 0.13 Å beneath it as cut"}, "method": {"name": "r²SCAN on a slab, with HSE06 for the band edges that are marked so", "program": "dft", "known_error": "In our tests on ten faces, ionisation energies were on average 0.4 eV off in HSE06 and 0.8 in r²SCAN, and up to 1.1 and 1.7 too low (MgO), and seven faces' affinities 0.3 and 0.4 eV off on average, and up to 0.9 and 1.2; the surface energy is untested."}, "notes": ["The band edges are the crystal's own, and leave out the face's states in the gap.", "The cut leaves half of one plane on each side, and a face that ends in a whole plane can have very different values.", "The cut breaks 14.6 Li–S (2.54 to 2.56 Å) and 2.4 Au–S (2.32 Å) bonds per nm², besides 2.4 Li–Au (3.01 Å) contacts, for the two new faces together.", "The slab is bare and stoichiometric. A learned potential (PET-OMat) chose its cut and starting positions, from which r²SCAN relaxed it, with its middle held. A reconstruction may have been missed.", "The remaining notes are on the crystal's structure and ground state.", "The gap in r²SCAN is typically 20 to 30% too narrow, by our tests.", "With spin–orbit coupling a gap in r²SCAN is usually too narrow, so it needn't be nearer the real one than the gap without."], "caution": "Some of these results are doubtful; see the notes after them.", "structure": {"origin_choice": 2, "cell": {"a": 9.052, "b": 8.986, "c": 11.246}, "sites": [["Li", "16g", 0.125, 0.125, 0.4767], ["Au", "16c", 0, 0, 0], ["S", "16f", 0.125, 0.4123, 0.125]], "relaxed_in": "r²SCAN", "starting_structure": "a measured one from the Crystallography Open Database", "slab": {"atoms": 72, "thickness_A": 16.6, "surface_cell": {"a": 7.22, "b": 11.53, "gamma": 97.7}}}, "values": {"surface_energy_J_per_m2": 0.66, "ionisation_energy_eV": 5.15, "electron_affinity_eV": 3.36, "ionisation_energy_hse06_eV": 5.55, "electron_affinity_hse06_eV": 3.34, "gap_at_face_eV": 1.37, "filled_surface_states_above_valence_top_eV": 0.13, "empty_surface_states_below_conduction_bottom_eV": 0.28, "tensile_surface_stress_averaged_over_directions_N_per_m": -0.3, "outer_atoms_move_out_from_slab_middle_A": {"Au": -1.14}}, "ground_state": {"method": "r²SCAN", "program": "dft", "energy_above_hull_meV_per_atom": 0, "magnetic_order": "none"}, "notes_on_the_results": {"notes": ["Relaxing moves Au atoms by up to 1.5 Å, so the values are of a face that has rearranged, and may no longer end as it was cut.", "The values leave out spin–orbit coupling, which takes the crystal's gap from 1.79 to 1.47 eV, and can move both band edges.", "Another cut of this face, which the learned potential puts about as low or lower, wasn't calculated to the end or failed a check.", "The remaining notes are on the crystal's structure and ground state.", "Learned potentials relaxed some other structures of this formula and put them higher, and DFT didn't calculate them, so one may still be lower."]}, "run_times": {"this_property": ["The learned potential PET-OMat, first guess at the structure, which DFT may not use (12 atoms): 11 s on 4 vCPUs (AMD EPYC).", "The learned potential PET-OMat, screening and relaxations of candidate slabs, 3 runs (at most 128 atoms): from 70 s (1 face) to 12 min (12 faces) on 16 vCPUs (AMD EPYC), summing to 15 min.", "r²SCAN relaxation in a fixed cell, 2 runs (9 k-points, cell with vacuum): 49 s (24 atoms, 5 steps) and 65 s (36 atoms, 6 steps) on 4 vCPUs.", "r²SCAN relaxation in a fixed cell, 5 runs (cell with vacuum): from 35 s (48 atoms, 6 k-points, 8 steps) to 95 s (72 atoms, 6 k-points, 7 steps) on 16 vCPUs (Intel Xeon), summing to 5.8 min.", "r²SCAN single point, 6 runs: from 5 s (12 atoms, 54 k-points) to 54 s (24 atoms, 16 k-points, cell with vacuum) on 4 vCPUs, summing to 2.7 min.", "r²SCAN single point, 11 runs: from 10 s (48 atoms, 4 k-points, cell with vacuum) to 2.1 min (36 atoms, 72 k-points, cell with vacuum) on 16 vCPUs, summing to 5.3 min.", "r²SCAN single point with band energies, 3 runs (cell with vacuum): from 34 s to 92 s (both of those: 72 atoms, 6 k-points, bands at 17 k-points) on 16 vCPUs, summing to 3.3 min.", "r²SCAN single point with band energies, 2 runs (12 atoms, bands at 1 k-point): 8 s (32 k-points) and 10 s (4×4×4 k-mesh) on 4 vCPUs (Intel Xeon).", "HSE06 single point (12 atoms, 4×4×4 k-mesh): 19 s on 16 vCPUs (AMD EPYC).", "HSE06 single point, 2 runs (4 k-points, cell with vacuum): 50 s (36 atoms) and 94 s (48 atoms) on 16 vCPUs (Intel Xeon).", "Together these used 8.8 vCPU-hours.", "These runs were for 5 cuts of its faces together."]}}